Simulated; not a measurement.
{"formula": "BaInGe2", "space_group": "Pnma", "property": "electric field gradients and quadrupole couplings", "method": {"name": "r²SCAN", "program": "dft", "known_error": "In our tests on 74 crystals, 83 quadrupole couplings of various elements lay typically 10% from the measured ones, and within 25% four times in five, though small ones can be far off."}, "notes": ["The gradients are for atoms at rest. Vzz is the tensor's principal value of largest size. A coupling is the size of eQVzz/h, for the isotope's tabulated quadrupole moment Q (Stone, IAEA, INDC(NDS)-0833, 2021). A site's number counts its element's sites in the structure's order.", "Spin–orbit coupling is left out, which can move the gradients at and beside In. In our tests it moved some heavy elements' by next to nothing, and Bi's in Bi₂Se₃ by over half."], "caution": "Some of these results are doubtful; see the notes after them.", "structure": {"cell": {"a": 9.32, "b": 4.057, "c": 11.93}, "sites": [["Ba", "4c", 0.1589, 0.25, 0.1172], ["In", "4c", 0.4582, 0.25, 0.901], ["Ge", "4c", 0.1177, 0.25, 0.7943], ["Ge", "4c", 0.2785, 0.25, 0.3924]], "relaxed_in": "r²SCAN", "starting_structure": "a calculated one from the Alexandria database"}, "values": {"sites": {"Ba": {"Vzz_1e21_V_per_m2": -2.57, "asymmetry": 0.44, "isotope": "137Ba", "quadrupole_coupling_size_MHz": 14.7, "highest_NQR_line_MHz": 7.56}, "In": {"Vzz_1e21_V_per_m2": -10.8, "asymmetry": 0.23, "Vzz_axis": "towards a neighbouring Ge", "isotope": "115In", "quadrupole_coupling_size_MHz": 201, "highest_NQR_line_MHz": 33.4}, "Ge1": {"Vzz_1e21_V_per_m2": -7.32, "asymmetry": 0.31, "isotope": "73Ge", "quadrupole_coupling_size_MHz": 34.7, "highest_NQR_line_MHz": 5.74}, "Ge2": {"Vzz_1e21_V_per_m2": -7.99, "asymmetry": 0.06, "isotope": "73Ge", "quadrupole_coupling_size_MHz": 37.9, "highest_NQR_line_MHz": 6.31}}}, "ground_state": {"method": "r²SCAN", "program": "dft", "energy_above_hull_meV_per_atom": 110, "magnetic_order": "none"}, "notes_on_the_results": {"notes": ["By Löwdin's projections, In's p orbital along the axis of Vzz holds 0.65 electrons, and the two across it 0.52 each on average. These counts move charge from anions to cations, so they compare only between sites with like neighbours, and to about 0.03 electron. In our tests an imbalance of under 0.2 electron followed the gradient poorly.", "At Ba, Ge1 and Ge2, a coarser mesh of k-points may change the gradient by up to a quarter, or by 0.04 × 10²¹ V/m² where it is small."]}, "run_times": {"this_property": ["r²SCAN single point with electric field gradients, 2 runs (16 atoms): 22 s (192 k-points) and 37 s (440 k-points) on 16 vCPUs (Intel Xeon).", "r²SCAN single point (16 atoms, 192 k-points): 26 s on 16 vCPUs (Intel Xeon).", "Together these used 23 vCPU-minutes."]}}